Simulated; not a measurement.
{"formula": "Li3AlMo2O6(AsO4)2", "space_group": "P-1", "property": "electric field gradients and quadrupole couplings", "method": {"name": "r²SCAN", "program": "dft", "known_error": "In our tests on 74 crystals, 83 quadrupole couplings of various elements lay typically 10% from the measured ones, and within 25% four times in five, though small ones can be far off."}, "notes": ["The gradients are for atoms at rest. Vzz is the tensor's principal value of largest size. A coupling is the size of eQVzz/h, for the isotope's tabulated quadrupole moment Q (Stone, IAEA, INDC(NDS)-0833, 2021). A site's number counts its element's sites in the structure's order.", "The remaining notes are on the crystal's structure and ground state.", "In a wide-gap oxide of Ti, V, Nb, Ta, Mo or W, the gap in r²SCAN is typically 0 to 15% below the measured edge of absorption, by our tests."], "caution": "Some of these results are doubtful; see the notes after them.", "values": {"sites": {"Li1": {"Vzz_1e21_V_per_m2": 0.125, "asymmetry": 0.32, "isotope": "7Li", "quadrupole_coupling_size_MHz": 0.121, "highest_NQR_line_MHz": 0.062}, "Li2": {"Vzz_1e21_V_per_m2": 0.17, "asymmetry": 0.76, "isotope": "7Li", "quadrupole_coupling_size_MHz": 0.165, "highest_NQR_line_MHz": 0.09}, "Al": {"Vzz_1e21_V_per_m2": -0.98, "asymmetry": 0.75, "isotope": "27Al", "quadrupole_coupling_size_MHz": 3.49, "highest_NQR_line_MHz": 0.963}, "Mo": {"Vzz_1e21_V_per_m2": -5.39, "asymmetry": 0.98, "isotope": "95Mo", "quadrupole_coupling_size_MHz": 2.86, "highest_NQR_line_MHz": 0.76}, "As": {"Vzz_1e21_V_per_m2": 6.18, "asymmetry": 0.51, "Vzz_axis": "at 80° to its shortest bond (to O)", "isotope": "75As", "quadrupole_coupling_size_MHz": 46.5, "highest_NQR_line_MHz": 24.2}, "O1": {"Vzz_1e21_V_per_m2": 13.2, "asymmetry": 0.21, "isotope": "17O", "quadrupole_coupling_size_MHz": 8.18, "highest_NQR_line_MHz": 2.43}, "O2": {"Vzz_1e21_V_per_m2": 14.2, "asymmetry": 0.24, "isotope": "17O", "quadrupole_coupling_size_MHz": 8.76, "highest_NQR_line_MHz": 2.6}, "O3": {"Vzz_1e21_V_per_m2": 12.0, "asymmetry": 0.48, "isotope": "17O", "quadrupole_coupling_size_MHz": 7.42, "highest_NQR_line_MHz": 2.14}, "O4": {"Vzz_1e21_V_per_m2": 2.06, "asymmetry": 0.97, "isotope": "17O", "quadrupole_coupling_size_MHz": 1.27, "highest_NQR_line_MHz": 0.339}, "O5": {"Vzz_1e21_V_per_m2": -3.32, "asymmetry": 0.09, "isotope": "17O", "quadrupole_coupling_size_MHz": 2.05, "highest_NQR_line_MHz": 0.615}, "O6": {"Vzz_1e21_V_per_m2": 13.2, "asymmetry": 0.31, "isotope": "17O", "quadrupole_coupling_size_MHz": 8.16, "highest_NQR_line_MHz": 2.4}, "O7": {"Vzz_1e21_V_per_m2": -3.43, "asymmetry": 0.79, "isotope": "17O", "quadrupole_coupling_size_MHz": 2.12, "highest_NQR_line_MHz": 0.581}}}, "structure": {"cell": {"a": 5.182, "b": 5.42, "c": 9.443, "alpha": 96.63, "beta": 101.77, "gamma": 106.2}, "sites": [["Li", "1a", 0, 0, 0], ["Li", "2i", 0.1856, 0.8851, 0.319], ["Al", "1h", 0.5, 0.5, 0.5], ["Mo", "2i", 0.4973, 0.3372, 0.8536], ["As", "2i", 0.1531, 0.7269, 0.677], ["O", "2i", 0.128, 0.3043, 0.4579], ["O", "2i", 0.133, 0.4779, 0.7684], ["O", "2i", 0.1596, 0.0033, 0.7911], ["O", "2i", 0.2788, 0.8337, 0.0927], ["O", "2i", 0.3241, 0.337, 0.038], ["O", "2i", 0.4349, 0.7922, 0.6068], ["O", "2i", 0.4449, 0.638, 0.3245]], "relaxed_in": "r²SCAN", "starting_structure": "a measured one from the Crystallography Open Database"}, "ground_state": {"method": "r²SCAN", "program": "dft", "energy_above_hull_meV_per_atom": 2, "magnetic_order": "none"}, "notes_on_the_results": {"notes": ["By Löwdin's projections, As's p orbital along the axis of Vzz holds 0.66 electrons, and the two across it 0.66 each on average. These counts move charge from anions to cations, so they compare only between sites with like neighbours, and to about 0.03 electron. In our tests an imbalance of under 0.2 electron followed the gradient poorly.", "Where the asymmetry is near 1, Vzz's sign and axis say little."]}, "run_times": {"this_property": ["r²SCAN single point with electric field gradients (22 atoms, 168 k-points): 15 s on 16 vCPUs (AMD EPYC).", "r²SCAN single point (22 atoms, 168 k-points): 28 s on 16 vCPUs (AMD EPYC).", "Together these used 11 vCPU-minutes."]}}